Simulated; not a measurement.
{"formula": "EuCuScS3", "space_group": "Cmcm", "property": "Mössbauer parameters", "of": {"nucleus": "151Eu"}, "method": {"name": "r²SCAN", "program": "dft", "known_error": "In our tests its isomer shifts missed 26 measured ones by 1.3 mm/s on average, of a range of 14."}, "notes": ["The parameters are for atoms at rest. Velocities are for the γ ray of 21.54 keV. The coupling is eQVzz, for the ground level's tabulated quadrupole moment Q of +903 mb (Stone, IAEA, INDC(NDS)-0833, 2021).", "The isomer shift is against EuF₃, from the density at the nucleus by a straight line that is fitted to the measured shifts of 26 sites. It spreads the shifts of Eu(II) about half as widely again as they are measured. For Eu(III) it has held only in oxides and a fluoride. Beside Cl and Br, r²SCAN left that ion partly divalent, and its shift 4 mm/s too low. We haven't compared this nucleus's calculated couplings with measured ones.", "Spin–orbit coupling is left out, which can move the gradients at and beside Eu. In our tests it moved some heavy elements' by next to nothing, and Bi's in Bi₂Se₃ by over half.", "The gradients are those of the magnetic state, whose order, uneven filling of the orbitals or slight distortion can give a site a gradient or an asymmetry that the structure's symmetry forbids.", "The remaining notes are on the crystal's structure and ground state.", "r²SCAN can make the volume of a compound of divalent Eu 5% too small.", "r²SCAN puts europium's filled 4f states too high, so the real gap may be much wider than r²SCAN's.", "r²SCAN can choose the wrong magnetic order, or give one to a crystal that really has none."], "caution": "The crystal's structure or ground state is in some doubt; see the notes after the results.", "structure": {"cell": {"a": 3.804, "b": 12.679, "c": 9.71}, "sites": [["Eu", "4c", 0, 0.2503, 0.25], ["Cu", "4c", 0, 0.5273, 0.25], ["Sc", "4a", 0, 0, 0], ["S", "4c", 0, 0.9239, 0.25], ["S", "8f", 0, 0.3653, 0.5607]], "relaxed_in": "r²SCAN", "starting_structure": "a calculated one from the Open Quantum Materials Database"}, "values": {"sites": {"Eu": {"isomer_shift_mm_per_s": -12.2, "quadrupole_coupling_mm_per_s": 4.67, "Vzz_1e21_V_per_m2": 3.72, "asymmetry": 0.69, "Vzz_axis": "along c"}}}, "ground_state": {"method": "r²SCAN", "program": "dft", "energy_above_hull_meV_per_atom": 0, "magnetic_order": "antiferromagnetic", "kind_of_order_is_decided_in_this_method": false}, "notes_on_the_results": {"notes": ["No hyperfine field is given, since in our tests at Eu and Gd its contact part was 3 to 8 times the whole measured field.", "The remaining notes are on the crystal's structure and ground state.", "The magnetic order is undecided, since the lowest states are too close to rank with confidence."]}, "run_times": {"this_property": ["r²SCAN single point with electric field gradients (12 atoms, 160 k-points, spin-polarised): 2.2 min on 4 vCPUs (Intel Xeon)."]}}